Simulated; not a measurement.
{"material": "amorphous Si₈₂Al₁₈ oxide", "family": "silicate glasses and oxynitrides", "design": {"base": "Si", "second": "Al", "second_percent": 18, "third": null, "third_percent": 0, "fourth": null, "fourth_percent": 0, "nitrogen": 0}, "nominal_atomic_percent": {"Al": 6.19, "O": 65.64, "Si": 28.18}, "method": "One cell of this glass, which learned potentials quenched from the melt and DFT then relaxed. One cell's values scatter about the glass's. Springs kept the hot anions from pairing. So fast a quench leaves more disorder than a real glass has, and the composition may really crystallise or unmix. VASP then calculated the cells in r²SCAN+rVV10 at one k-point, without spin. A cell counts as relaxed if no force is over 0.15 eV/Å. A learned potential proposes how the ions follow a strain or a field, and directions in which it slides are pinned. That can leave one cell's modulus a fifth too high. The moduli are Voigt's averages, an upper bound. Neighbours are counted within 1.32 times the cation's usual distance to its three nearest anions, and their means are over the cations. The mean bond length averages each kind of bond's median. The formation energy is from the elements' crystals and molecules, whose runs had their own cutoff and k-meshes, with no correction. The electrons' responses are plain r²SCAN's. The spectrum is of independent electrons on a finer mesh, with the empty bands raised by HSE06's shift. Tauc's line is fitted where α is 30,000 to 200,000 per cm, and no gap is given where it ends well below the cells' lowest transitions. The index is at 633 nm, from ε∞ in a finite field, with that spectrum's dispersion.", "check_against_measurements": {"summary": "Against measurements on dense films and bulk glasses of oxides and oxynitrides, this method's mean error, and its root-mean-square error in a change, were: density 1% low and 5% (45 cases); Young's modulus 18% low and 21% (29 cases); index 1% high and 3% (34 cases); dielectric constant κ 3% low and 37% (76 cases); Tauc gap 13% low and 23% (31 cases, and 1 with no value). Over amorphous materials of all sorts, they were 1% high and 2% for 50 bond lengths, and 1% high and 13% for 53 coordination numbers. No formation energy or thermal conductivity was compared.", "properties": {"density": {"bar": "met", "least_change_taken_as_resolved": "12%"}, "Young's modulus": {"bar": "missed, with an error in a change of 21% (23% among films), against a bar of 11% and 64% for predicting no change", "least_change_taken_as_resolved": "26%"}, "refractive index": {"bar": "missed, with an error in a change of 4.1% among films, against a bar of 3.5% and 19% for predicting no change", "least_change_taken_as_resolved": "7%"}, "dielectric constant κ": {"bar": "missed, with an error in a change of 37% (45% among films), against a bar of 15% and 90% for predicting no change", "least_change_taken_as_resolved": "57%"}, "Tauc gap": {"bar": "missed, with an error in a change of 23%, against a bar of 9% and 39% for predicting no change", "least_change_taken_as_resolved": "26%"}, "mean bond length": {"bar": "missed, with an error in a change of 2.7% among films, against a bar of 2% and 22% for predicting no change", "least_change_taken_as_resolved": "4%"}, "mean coordination number": {"bar": "missed, with an error in a change of 13% (15% among films), against a bar of 10% and 69% for predicting no change", "least_change_taken_as_resolved": "17%"}}}, "atoms_in_the_cell": {"Al": 6, "O": 65, "Si": 28}, "density_g_per_cm3": 2.18, "youngs_modulus_gpa": 62.732, "mean_coordination": 3.971, "mean_bond_length_angstrom": 1.635, "formation_energy_ev_per_atom": -2.978, "static_dielectric_constant": 3.898, "refractive_index": 1.463, "tauc_gap_ev": 7.11, "bulk_modulus_gpa": 35.719, "shear_modulus_gpa": 25.98, "electronic_dielectric_constant": 2.118, "hse06_gap_between_levels_at_gamma_ev": 5.62, "failures": [], "structure_from_the_learned_potential": {"cubic_cell_side_angstrom": 11.487, "positions_angstrom": {"Al": [[10.187, 3.052, 6.05], [4.148, 2.472, 0.538], [6.26, 11.473, 7.021], [5.353, 4.958, 6.446], [11.368, 0.975, 9.999], [6.867, 11.148, 3.944]], "O": [[3.294, 8.074, 0.048], [10.376, 8.359, 4.654], [0.113, 2.484, 9.172], [9.678, 1.542, 6.689], [7.406, 0.384, 5.601], [5.421, 3.494, 1.215], [2.888, 10.623, 3.081], [1.063, 2.751, 2.46], [1.864, 1.118, 4.451], [2.01, 5.345, 2.338], [2.737, 3.522, 0.501], [4.518, 8.194, 4.873], [1.803, 8.84, 8.906], [4.231, 3.617, 6.582], [3.82, 5.777, 5.574], [4.619, 10.15, 1.168], [5.41, 10.135, 6.427], [9.786, 6.234, 0.324], [7.804, 3.131, 0.029], [11.468, 2.919, 4.909], [10.796, 4.214, 7.407], [8.826, 6.24, 4.371], [11.131, 5.996, 5.617], [9.73, 0.401, 9.83], [10.972, 5.055, 9.792], [8.044, 9.89, 10.157], [7.064, 0.815, 10.038], [6.543, 5.003, 5.216], [0.146, 9.04, 6.88], [1.717, 4.689, 6.748], [5.758, 5.933, 7.794], [0.438, 0.172, 2.534], [7.613, 7.654, 11.467], [0.741, 10.225, 4.661], [2.56, 7.866, 6.652], [0.202, 4.45, 0.705], [7.37, 7.784, 8.84], [0.24, 1.405, 0.178], [2.509, 3.654, 4.491], [7.626, 3.005, 2.582], [6.803, 9.468, 4.266], [8.856, 3.846, 5.388], [1.46, 7.964, 1.927], [7.84, 5.353, 10.215], [5.574, 8.96, 10.473], [9.785, 10.58, 5.819], [8.011, 11.234, 7.842], [10.087, 2.044, 2.137], [3.653, 1.149, 1.557], [5.474, 1.106, 8.002], [0.884, 6.792, 11.181], [1.013, 11.333, 9.386], [11.235, 6.414, 3.129], [0.576, 6.695, 7.943], [3.359, 10.385, 10.318], [6.727, 7.881, 6.316], [4.644, 1.873, 10.479], [5.383, 0.154, 3.26], [2.084, 7.137, 4.251], [6.495, 3.234, 9.185], [8.205, 0.359, 2.999], [9.091, 3.285, 9.182], [7.432, 5.357, 1.322], [1.087, 9.458, 11.283], [8.273, 5.962, 6.974]], "Si": [[8.6, 1.784, 2.546], [0.087, 1.492, 1.71], [4.241, 9.404, 11.271], [0.329, 5.468, 6.946], [8.101, 5.253, 5.474], [7.03, 6.885, 7.551], [1.328, 6.705, 2.905], [7.776, 3.749, 9.991], [10.334, 6.767, 4.428], [1.804, 10.098, 9.941], [4.173, 11.299, 2.257], [1.609, 4.091, 1.403], [8.173, 6.162, 0.111], [3.007, 4.328, 5.87], [1.689, 8.06, 0.336], [1.529, 11.213, 3.669], [1.275, 8.135, 7.597], [5.871, 8.926, 5.452], [10.63, 3.696, 9.017], [8.848, 0.227, 6.452], [8.275, 11.362, 9.558], [5.822, 1.741, 9.436], [1.34, 2.604, 4.183], [3.264, 7.328, 5.319], [6.956, 3.801, 1.274], [7.118, 8.571, 10.227], [11.011, 9.569, 5.497], [11.197, 5.686, 11.255]]}}, "structure_relaxed_by_dft": {"cubic_cell_side_angstrom": 11.484, "positions_angstrom": {"Al": [[10.193, 3.045, 6.044], [4.135, 2.45, 0.535], [6.259, 11.458, 7.027], [5.35, 4.957, 6.466], [11.367, 0.994, 9.994], [6.864, 11.154, 3.952]], "O": [[3.281, 8.064, 0.031], [10.376, 8.342, 4.637], [0.095, 2.494, 9.156], [9.679, 1.532, 6.676], [7.387, 0.379, 5.614], [5.419, 3.444, 1.223], [2.901, 10.6, 3.1], [1.085, 2.756, 2.46], [1.879, 1.12, 4.442], [2.025, 5.34, 2.327], [2.74, 3.512, 0.49], [4.524, 8.18, 4.883], [1.775, 8.845, 8.911], [4.232, 3.616, 6.614], [3.818, 5.778, 5.616], [4.614, 10.126, 1.165], [5.426, 10.105, 6.447], [9.763, 6.207, 0.34], [7.797, 3.145, 0.011], [11.473, 2.917, 4.902], [10.78, 4.215, 7.395], [8.825, 6.215, 4.354], [11.137, 5.986, 5.601], [9.735, 0.406, 9.818], [10.946, 5.055, 9.793], [8.025, 9.912, 10.164], [7.067, 0.846, 10.017], [6.539, 4.994, 5.233], [0.132, 9.038, 6.873], [1.708, 4.681, 6.761], [5.784, 5.936, 7.803], [0.471, 0.174, 2.516], [7.62, 7.668, 11.457], [0.722, 10.229, 4.652], [2.55, 7.877, 6.655], [0.205, 4.445, 0.707], [7.394, 7.806, 8.824], [0.233, 1.43, 0.173], [2.519, 3.663, 4.504], [7.654, 3.034, 2.571], [6.799, 9.471, 4.258], [8.857, 3.827, 5.374], [1.479, 7.963, 1.935], [7.818, 5.37, 10.198], [5.568, 8.945, 10.455], [9.757, 10.557, 5.806], [8.008, 11.23, 7.843], [10.112, 2.048, 2.169], [3.631, 1.122, 1.546], [5.466, 1.104, 7.989], [0.852, 6.804, 11.191], [1.022, 11.352, 9.388], [11.242, 6.396, 3.113], [0.563, 6.696, 7.941], [3.362, 10.377, 10.307], [6.755, 7.862, 6.294], [4.636, 1.859, 10.472], [5.389, 0.147, 3.242], [2.088, 7.11, 4.262], [6.464, 3.251, 9.171], [8.225, 0.401, 3.08], [9.06, 3.301, 9.146], [7.384, 5.365, 1.304], [1.089, 9.474, 11.291], [8.299, 5.956, 6.967]], "Si": [[8.63, 1.817, 2.604], [0.107, 1.5, 1.71], [4.237, 9.388, 11.259], [0.32, 5.467, 6.942], [8.104, 5.238, 5.468], [7.057, 6.885, 7.545], [1.341, 6.696, 2.904], [7.755, 3.764, 9.972], [10.334, 6.75, 4.409], [1.8, 10.107, 9.94], [4.168, 11.277, 2.253], [1.617, 4.087, 1.396], [8.154, 6.163, 0.107], [3.006, 4.322, 5.895], [1.678, 8.064, 0.339], [1.538, 11.205, 3.672], [1.26, 8.138, 7.597], [5.884, 8.911, 5.449], [10.606, 3.705, 9.002], [8.841, 0.219, 6.447], [8.275, 11.377, 9.552], [5.806, 1.751, 9.421], [1.356, 2.608, 4.182], [3.264, 7.323, 5.331], [6.946, 3.795, 1.267], [7.119, 8.579, 10.215], [10.996, 9.558, 5.484], [11.18, 5.679, 11.26]]}}, "run_times": ["melt and quench on the learned potential PET-MAD-S 1.6 (99 atoms): 7,463 s on 4 vCPUs (AMD EPYC).", "r²SCAN+rVV10 relaxation in VASP, 6 runs (99 atoms): 255 to 604 s each on 16 vCPUs (AMD EPYC, Intel Xeon).", "r²SCAN response to a field in VASP, 4 runs (99 atoms): 902 to 1,587 s each on 16 vCPUs (AMD EPYC).", "r²SCAN+rVV10 force constants in VASP, 4 runs (99 atoms): 397 to 621 s each on 16 vCPUs (AMD EPYC).", "r²SCAN+rVV10 elastic constants in VASP, 6 runs (99 atoms): 666 to 1,236 s each on 16 vCPUs (AMD EPYC).", "HSE06 levels in VASP, 4 runs (99 atoms): 108 to 147 s each on 16 vCPUs (AMD EPYC).", "r²SCAN optical spectrum in VASP, 4 runs (99 atoms): 377 to 666 s each on 16 vCPUs (AMD EPYC, Intel Xeon).", "melt and quench on the learned potential PET-MAD-S 1.6 (with VASP's single points, to correct its pressure), 5 runs (99 atoms): 5,056 to 5,465 s each on 4 vCPUs (AMD EPYC).", "r²SCAN response to a field in VASP (again, by damped steps, as the Born charges had missed their sum rule), 2 runs (99 atoms): 1,373 to 1,541 s each on 16 vCPUs (AMD EPYC)."]}